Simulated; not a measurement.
{"material": "amorphous Ag₁₉Se₈₁", "nominal_atomic_percent": {"Ag": 19.0, "Se": 81.0}, "how_its_cells_were_made": "The learned potential PET-MAD-S 1.6 cooled 6 melts of about 100 atoms (starting temperature 700 to 800 K) at 5.4 to 6.2 K/ps, under 1 GPa and with its pressure corrected to DFT's, to 45% of their starting temperature, and then to 300 K in a few ps. VASP, in r²SCAN+rVV10 without spin, then relaxed each glass's atoms and volume at 0 K. The melts were cooled under a load, which was chosen to bring six trial glasses near their measured densities. So fast a quench leaves more disorder than a real glass has, and the composition may really crystallise or unmix.", "cell": "Number 5 of 6. One cell's values scatter about the glass's.", "atoms_in_the_cell": {"Ag": 20, "Se": 83}, "structure": {"method": "A learned potential's quench, last relaxed in r²SCAN+rVV10 by our DFT code.", "cubic_cell_side_angstrom": 13.975, "positions_angstrom": {"Ag": [[6.01, 4.43, 10.51], [3.33, 1.65, 12.54], [2.81, 10.18, 5.55], [1.9, 7.53, 4.05], [7.28, 11.78, 3.96], [8.17, 11.89, 10.79], [5.54, 0.56, 8.72], [9.43, 2.13, 9.67], [12.18, 7.34, 3.54], [12.42, 9.77, 1.9], [0.25, 1.2, 2.29], [5.74, 10.43, 10.14], [10.07, 12.72, 0.24], [13.65, 12.42, 3.57], [4.54, 3.14, 1.64], [4.05, 6.07, 12.56], [2.69, 0.7, 6.0], [10.47, 5.69, 5.23], [5.56, 1.57, 5.56], [4.15, 11.38, 1.27]], "Se": [[0.31, 12.83, 1.08], [12.54, 4.72, 4.19], [2.96, 11.78, 7.74], [8.73, 7.86, 10.07], [1.1, 2.29, 13.84], [8.29, 3.12, 7.4], [9.19, 8.89, 1.1], [4.17, 13.68, 4.14], [11.2, 12.61, 8.69], [13.9, 12.49, 6.13], [7.75, 13.9, 5.34], [12.14, 1.74, 12.14], [12.79, 11.95, 10.21], [6.97, 6.26, 0.7], [0.1, 5.26, 8.15], [6.43, 7.11, 10.18], [2.29, 11.31, 3.26], [11.88, 2.08, 8.87], [12.56, 12.9, 13.44], [13.8, 4.92, 10.46], [6.42, 13.13, 12.49], [4.13, 8.82, 0.8], [8.6, 5.13, 2.01], [12.81, 10.43, 13.22], [10.17, 0.6, 11.71], [9.79, 10.54, 4.36], [11.42, 0.6, 5.35], [9.97, 1.41, 3.73], [6.51, 2.28, 3.05], [9.17, 10.52, 12.81], [5.73, 1.19, 11.6], [4.42, 6.92, 3.64], [3.03, 1.01, 8.5], [8.01, 13.84, 9.0], [8.32, 9.88, 9.0], [6.22, 8.47, 3.79], [3.53, 3.79, 10.89], [0.57, 13.57, 9.75], [11.96, 2.58, 6.66], [11.57, 1.9, 1.99], [1.2, 4.61, 13.71], [5.58, 9.93, 5.52], [8.13, 3.41, 11.57], [11.94, 8.31, 7.66], [1.73, 13.32, 11.71], [3.99, 7.0, 7.37], [12.59, 7.32, 0.91], [13.11, 8.76, 5.64], [3.09, 1.0, 2.47], [10.36, 7.15, 0.13], [1.31, 5.09, 3.21], [12.0, 11.37, 6.82], [0.64, 1.88, 4.79], [11.42, 3.9, 12.95], [3.97, 13.89, 0.55], [2.92, 5.15, 1.25], [5.52, 8.45, 11.9], [7.55, 13.43, 0.73], [1.04, 9.4, 2.47], [8.51, 5.39, 8.13], [2.24, 7.69, 11.46], [9.61, 8.28, 3.66], [11.07, 11.75, 2.79], [13.93, 7.09, 11.32], [5.86, 4.45, 13.67], [7.33, 4.33, 3.82], [11.11, 9.77, 11.77], [1.33, 8.22, 6.47], [5.26, 12.05, 8.04], [11.87, 5.98, 7.71], [8.36, 12.5, 7.11], [2.36, 10.24, 9.65], [5.8, 8.5, 7.64], [11.86, 4.24, 2.01], [5.93, 3.01, 7.72], [8.39, 6.65, 6.15], [2.22, 3.63, 4.83], [10.11, 4.66, 11.16], [1.9, 8.73, 0.19], [2.86, 3.34, 8.65], [3.41, 11.4, 11.31], [6.82, 11.32, 1.49], [4.76, 5.61, 5.64]]}}, "density": {"method": "The volume that VASP's r²SCAN+rVV10 gave after the learned potential's quench.", "known_error": "It was about 4% under the measured density in 32 chalcogenide glasses and films.", "g_per_cm3": 5.3}, "thermal_conductivity": {"method": "Calculated by the harmonic theory of Allen and Feldman, in r²SCAN+rVV10 without spin, by our plane-wave PAW DFT code. That relaxed the cell's atoms again at its volume, to 0.003 eV/Å, and found its force constants by perturbation theory, at 420 eV and Γ. They were interpolated to 4×4×4 wavevectors. The long-ranged forces of the Born charges are left out in this cell, where the filled and empty levels at that k-point, which may be a defect's, lie within 0.5 eV, and the levels there are smeared by 0.05 eV. A mode's diffusivity sums its couplings to the others by the heat flux, and we gave that sum's delta function a Gaussian's standard deviation of 0.32 meV, which is four spacings of the lower half of the modes. The modes have Bose–Einstein statistics, and the structure is frozen at every temperature. Anharmonicity, the long free paths of sound waves, any electrons' heat and a film's interfaces are left out.", "known_error": "It usually reads low, and it failed its check on changes. For about 35 chalcogenide glasses and films at room temperature, it gave a median of about 0.75 of the measured value, and 0.6 to 1.15 for eight in ten. Most bulk selenides read about 0.7, as did Ge₂Sb₂Te₅, the best-measured film, while one laboratory's films and two Te-rich glasses mostly read high. It followed the changes among bulk Ge–Ga–Se glasses, but among like tellurides it did worse than assuming none. Other temperatures are unchecked, and many such glasses soften or crystallise below 600 K.", "cautions": ["Some of these results are doubtful; see the notes after them."], "at_300_k_w_per_m_k": 0.173, "along_x_y_and_z_at_300_k_w_per_m_k": [0.169, 0.164, 0.185], "by_temperature_w_per_m_k": {"100 K": 0.16, "150 K": 0.168, "200 K": 0.171, "250 K": 0.172, "300 K": 0.173, "400 K": 0.174, "500 K": 0.174, "600 K": 0.174}, "notes_on_the_results": {"cautions": ["In this cell, some interpolated modes away from Γ are imaginary, and are left out."]}}, "run_times": ["r²SCAN+rVV10 relaxation, perturbation theory and Allen–Feldman sums in our DFT code (103 atoms): 4,458 s on 16 vCPUs (AMD EPYC)."]}